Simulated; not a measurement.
{"material": "amorphous P₀.₈Ta₀.₂O₂.₅ on GaN", "family": "amorphous insulators on GaN and silicon carbide", "design": {"channel": "GaN", "host": "P", "guest": "Ta", "share": 0.2, "nitrogen": 0}, "what": "one cell of amorphous P₀.₈Ta₀.₂O₂.₅", "formula": "Ta6O75P24", "method": "Quenched from the melt with the learned potential PET-MAD, which also gave the vibrations, and relaxed with its cell in r²SCAN (our DFT code). The gap with vibrations is from one snapshot, so its difference from the gap at rest is noisy. A gap is at Γ. It passes over one filled level for every 20 anions, and up to as many empty ones that are spread over fewer than ten atoms. The optical permittivity is from r²SCAN in VASP.", "check_against_measurements": {"summary": "Barriers for holes were compared with 18 photoemission values from three groups, mostly of simple oxides on GaN. A change of insulator within one group's values was 0.63 eV off, against 1.03 eV for predicting no change, but among the metal oxides alone it was hardly better than predicting no change. Barriers for electrons failed the same check (1.6 eV off, no better than no change), and oxynitrides, the interface's own dipole and the other properties are unchecked.", "properties": {"barrier for holes": {"bar": "missed, with an error in a change of 0.63 eV, where 0.5 was allowed and predicting no change gives 1.03", "least_change_taken_as_resolved": "0.65 eV"}}, "failed": {"barrier for electrons": "an error in a change of 1.63 eV, against a bar of 0.50 and 1.60 for predicting no change"}}, "known_limit": "Against 12 measured cases on GaN and SiC, ten of this method's conduction edges were within about 0.8 eV, as often high as low. MgO's was about 3 eV too low, and that of an oxide of Al and Ti 1.5 eV too high. So a change in the barrier for electrons between insulators was no better than predicting none.", "caveats": ["By our own rule, a cell is partly crystallised if its cations' strongest Bragg peak is over half a perfect crystal's. Glassy ones have 0.15 to 0.4 of it, and some lie between.", "The hybrid's gaps of these glasses can miss those of real films by about 2 eV either way. Silica's is 9.9 eV against a measured 8.9 (Afanas'ev and Stesmans, 2000), and MgO's barriers on GaN are 2.3 eV for holes and 0.1 for electrons, against a measured 1.2 and 2.8 (Supardan and colleagues, 2019)."], "quench_ps": 14.7, "partly_crystallised": false, "density_g_cm3": 3.137, "optical_permittivity_zz": 2.405, "gap_ev": {"r2scan": 3.823, "hse06": 4.989, "dielectric_dependent_pbe0": 7.389, "dielectric_dependent_pbe0_with_vibrations": 6.9}, "cations": {"P": {"anions_around": 4.0, "median_bond_angstrom": 1.557}, "Ta": {"anions_around": 6.0, "median_bond_angstrom": 2.004}}, "largest_force_left_ev_angstrom": 0.037, "structure_from_learned_potential": {"lattice_angstrom": [[11.942, 0.0, 0.0], [0.0, 11.942, 0.0], [0.0, 0.0, 11.942]], "sites_fractional": [["P", 0.3507, 0.0967, 0.3318], ["O", 0.1674, 0.2813, 0.7878], ["P", 0.067, 0.4407, 0.0541], ["O", 0.8457, 0.6045, 0.6167], ["P", 0.1221, 0.2408, 0.6754], ["O", 0.5524, 0.4707, 0.4356], ["O", 0.1576, 0.4042, 0.9624], ["P", 0.6417, 0.5801, 0.1554], ["O", 0.9976, 0.8637, 0.4797], ["O", 0.5454, 0.7012, 0.7802], ["Ta", 0.9247, 0.7332, 0.5379], ["O", 0.9461, 0.3347, 0.8719], ["O", 0.4338, 0.7673, 0.3174], ["O", 0.8563, 0.6957, 0.392], ["O", 0.1081, 0.4538, 0.3784], ["O", 0.7513, 0.9082, 0.2864], ["O", 0.6433, 0.7689, 0.9613], ["P", 0.202, 0.061, 0.5234], ["O", 0.7039, 0.5863, 0.86], ["O", 0.2543, 0.8222, 0.9076], ["O", 0.1959, 0.1418, 0.6299], ["P", 0.6607, 0.4849, 0.9363], ["O", 0.5708, 0.9672, 0.1788], ["P", 0.728, 0.8634, 0.6878], ["P", 0.1772, 0.4098, 0.2772], ["O", 0.1408, 0.9382, 0.04], ["Ta", 0.2285, 0.0709, 0.0759], ["O", 0.3766, 0.8659, 0.7454], ["O", 0.924, 0.8737, 0.1644], ["O", 0.6322, 0.4653, 0.6331], ["O", 0.437, 0.8466, 0.5145], ["O", 0.3452, 0.3301, 0.8911], ["O", 0.0091, 0.3254, 0.0904], ["O", 0.769, 0.9702, 0.7449], ["P", 0.2684, 0.9035, 0.8028], ["O", 0.7429, 0.7643, 0.7723], ["O", 0.9156, 0.5311, 0.2625], ["Ta", 0.7575, 0.2047, 0.2493], ["P", 0.6526, 0.4423, 0.3579], ["O", 0.5438, 0.6478, 0.5572], ["O", 0.0472, 0.6389, 0.5187], ["O", 0.7936, 0.2222, 0.7768], ["P", 0.0413, 0.9527, 0.3945], ["P", 0.0421, 0.8613, 0.7619], ["O", 0.6943, 0.3244, 0.3612], ["P", 0.9035, 0.4908, 0.6373], ["O", 0.745, 0.527, 0.3942], ["O", 0.1234, 0.2868, 0.2624], ["P", 0.2289, 0.3038, 0.9097], ["O", 0.9309, 0.0003, 0.3408], ["O", 0.249, 0.0215, 0.8274], ["O", 0.0187, 0.5057, 0.6909], ["O", 0.3697, 0.9674, 0.3563], ["O", 0.9949, 0.9777, 0.7408], ["P", 0.8279, 0.5986, 0.3117], ["O", 0.6048, 0.8743, 0.6578], ["O", 0.7104, 0.5192, 0.0579], ["O", 0.8263, 0.4163, 0.7118], ["O", 0.3596, 0.0333, 0.0338], ["O", 0.1942, 0.2025, 0.9825], ["Ta", 0.4719, 0.7732, 0.6501], ["O", 0.1678, 0.8528, 0.7258], ["O", 0.7403, 0.3859, 0.8984], ["O", 0.8256, 0.0684, 0.1779], ["P", 0.3137, 0.5557, 0.6003], ["P", 0.5483, 0.519, 0.5642], ["O", 0.4486, 0.1675, 0.3312], ["O", 0.7946, 0.8321, 0.5845], ["O", 0.6675, 0.0928, 0.3267], ["O", 0.6996, 0.2574, 0.1296], ["O", 0.9169, 0.2531, 0.2605], ["P", 0.6337, 0.9752, 0.2822], ["O", 0.1332, 0.7212, 0.0506], ["P", 0.4505, 0.8663, 0.3848], ["P", 0.0235, 0.2409, 0.1904], ["O", 0.6174, 0.4734, 0.2372], ["P", 0.1425, 0.8214, 0.9852], ["O", 0.5428, 0.6422, 0.128], ["P", 0.6506, 0.7098, 0.856], ["O", 0.0547, 0.128, 0.1506], ["O", 0.5733, 0.9199, 0.3882], ["O", 0.2238, 0.4986, 0.6694], ["Ta", 0.1069, 0.4894, 0.5387], ["O", 0.2483, 0.9538, 0.5546], ["O", 0.2977, 0.4049, 0.2896], ["Ta", 0.8735, 0.0956, 0.7052], ["O", 0.9807, 0.7736, 0.6956], ["O", 0.0764, 0.057, 0.4766], ["O", 0.2682, 0.132, 0.4357], ["O", 0.9912, 0.5259, 0.0147], ["O", 0.0421, 0.8342, 0.8897], ["O", 0.1362, 0.471, 0.1649], ["O", 0.423, 0.482, 0.5949], ["P", 0.8362, 0.3379, 0.821], ["O", 0.9351, 0.4376, 0.5247], ["O", 0.1315, 0.918, 0.3213], ["P", 0.863, 0.9564, 0.2286], ["O", 0.2572, 0.5616, 0.486], ["O", 0.5428, 0.4615, 0.9334], ["O", 0.3455, 0.6688, 0.6501], ["O", 0.2696, 0.0987, 0.2317], ["O", 0.839, 0.0981, 0.5668], ["O", 0.737, 0.6452, 0.2242], ["O", 0.1266, 0.3272, 0.5832], ["O", 0.0053, 0.1956, 0.6922]]}, "structure_after_r2scan": {"lattice_angstrom": [[12.252, 0.498, -0.248], [0.498, 11.584, -0.354], [-0.248, -0.354, 11.333]], "sites_fractional": [["P", 0.3537, 0.0809, 0.336], ["O", 0.1396, 0.2512, 0.81], ["P", 0.0587, 0.45, 0.0437], ["O", 0.8588, 0.6133, 0.6286], ["P", 0.118, 0.2297, 0.6752], ["O", 0.551, 0.4746, 0.4463], ["O", 0.1596, 0.4169, 0.9608], ["P", 0.6159, 0.5956, 0.1489], ["O", 0.9854, 0.8647, 0.4752], ["O", 0.5541, 0.7498, 0.8186], ["Ta", 0.921, 0.7406, 0.5425], ["O", 0.89, 0.2499, 0.8559], ["O", 0.5041, 0.7483, 0.3374], ["O", 0.8505, 0.6934, 0.3895], ["O", 0.1142, 0.4483, 0.3897], ["O", 0.7583, 0.9075, 0.2859], ["O", 0.6805, 0.7821, 0.006], ["P", 0.2033, 0.0334, 0.5177], ["O", 0.7077, 0.6037, 0.8615], ["O", 0.2629, 0.8007, 0.9057], ["O", 0.1881, 0.1132, 0.6374], ["P", 0.6468, 0.5027, 0.9133], ["O", 0.5716, 0.9583, 0.1783], ["P", 0.7253, 0.8867, 0.7027], ["P", 0.1641, 0.3971, 0.2737], ["O", 0.1788, 0.9114, 0.076], ["Ta", 0.2478, 0.0604, 0.0635], ["O", 0.3658, 0.8962, 0.7577], ["O", 0.9095, 0.8396, 0.1421], ["O", 0.6449, 0.4576, 0.6482], ["O", 0.4563, 0.8622, 0.5248], ["O", 0.3275, 0.3288, 0.8508], ["O", 0.0103, 0.3279, 0.0573], ["O", 0.7688, 0.9999, 0.7512], ["P", 0.2588, 0.902, 0.8201], ["O", 0.7488, 0.794, 0.7991], ["O", 0.8797, 0.5091, 0.2491], ["Ta", 0.7529, 0.2021, 0.2188], ["P", 0.6427, 0.4548, 0.3552], ["O", 0.5521, 0.6528, 0.5905], ["O", 0.0491, 0.6404, 0.5303], ["O", 0.7613, 0.252, 0.6913], ["P", 0.0397, 0.9301, 0.379], ["P", 0.0408, 0.8781, 0.7811], ["O", 0.6947, 0.3343, 0.341], ["P", 0.9252, 0.4985, 0.6542], ["O", 0.7281, 0.5415, 0.3995], ["O", 0.0986, 0.2826, 0.253], ["P", 0.2293, 0.3049, 0.9075], ["O", 0.9389, 0.9935, 0.3119], ["O", 0.2197, 0.0164, 0.8777], ["O", 0.0371, 0.5159, 0.7148], ["O", 0.3866, 0.9437, 0.3383], ["O", 0.9913, 0.0013, 0.7745], ["P", 0.8063, 0.5968, 0.3073], ["O", 0.6024, 0.8988, 0.6784], ["O", 0.6807, 0.5146, 0.0513], ["O", 0.856, 0.4357, 0.7393], ["O", 0.3811, 0.0142, 0.0402], ["O", 0.2323, 0.2198, 0.0057], ["Ta", 0.4778, 0.7937, 0.6714], ["O", 0.1605, 0.8683, 0.7304], ["O", 0.7232, 0.3898, 0.8788], ["O", 0.8133, 0.0488, 0.1482], ["P", 0.3238, 0.5688, 0.619], ["P", 0.555, 0.5191, 0.5856], ["O", 0.4448, 0.1528, 0.3466], ["O", 0.7838, 0.8362, 0.5931], ["O", 0.6715, 0.1058, 0.3157], ["O", 0.6793, 0.2492, 0.0979], ["O", 0.9048, 0.2468, 0.2104], ["P", 0.6401, 0.9812, 0.2828], ["O", 0.1567, 0.6897, 0.0452], ["P", 0.4857, 0.8643, 0.3918], ["P", 0.0166, 0.2361, 0.1545], ["O", 0.5894, 0.4967, 0.2373], ["P", 0.1634, 0.8016, 0.9999], ["O", 0.5204, 0.6623, 0.1061], ["P", 0.6685, 0.739, 0.8846], ["O", 0.0587, 0.1207, 0.1061], ["O", 0.5891, 0.9402, 0.4009], ["O", 0.2399, 0.5233, 0.6955], ["Ta", 0.1239, 0.4921, 0.5583], ["O", 0.2451, 0.9163, 0.5398], ["O", 0.2816, 0.3725, 0.2702], ["Ta", 0.8725, 0.1114, 0.6959], ["O", 0.9773, 0.7937, 0.7065], ["O", 0.0851, 0.0428, 0.4535], ["O", 0.2776, 0.1079, 0.4504], ["O", 0.9781, 0.5341, 0.9961], ["O", 0.0568, 0.8401, 0.9098], ["O", 0.1113, 0.477, 0.1717], ["O", 0.4361, 0.4896, 0.6181], ["P", 0.8087, 0.3293, 0.7929], ["O", 0.9575, 0.4325, 0.5392], ["O", 0.1224, 0.8633, 0.3108], ["P", 0.8576, 0.9383, 0.2086], ["O", 0.2653, 0.556, 0.4978], ["O", 0.5321, 0.4993, 0.881], ["O", 0.3546, 0.6899, 0.6602], ["O", 0.2665, 0.0902, 0.2357], ["O", 0.8567, 0.0666, 0.5503], ["O", 0.7123, 0.6556, 0.2223], ["O", 0.1551, 0.3235, 0.603], ["O", 0.9997, 0.2067, 0.6556]]}, "run_times": ["r²SCAN and HSE06 on the channel's crystal in our DFT code (4 atoms): 11 s on 16 vCPUs (Intel Xeon).", "melt, quench and vibrations of the glass with PET-MAD, 6 runs (105 atoms): 1,913 to 1,965 s each on 4 vCPUs (AMD EPYC).", "r²SCAN relaxation of the glass in our DFT code, 6 runs (105 atoms): 298 to 914 s each on 16 vCPUs (AMD EPYC, Intel Xeon).", "levels of the glass in our DFT code, once with HSE06 and twice with dielectric-dependent PBE0, 6 runs (105 atoms): 235 to 437 s each on 16 vCPUs (AMD EPYC, Intel Xeon).", "melt and quench of the insulator on the channel with PET-MAD, 10 runs (282 atoms): 1,233 to 5,911 s each on 16 vCPUs (AMD EPYC).", "r²SCAN relaxation of the stack in our DFT code, 10 runs (372 atoms): 541 to 1,121 s each on 16 vCPUs (AMD EPYC, Intel Xeon)."]}